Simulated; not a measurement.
{"series": "WO2F2* → WO2F* + F*, on the clean faces of conductors", "what_changes": "the face", "about": "These values are gathered from the members' own records, and the series may have further members that aren't given here. A pair of members is compared in the methods that have both. The methods disagree on it if two put it in opposite orders, each by more than any stated margin, and it's otherwise too close to tell if one is within that margin. Signs are counted likewise. A percentage is null where the mean size is within the margin. Agreement between methods doesn't show that they're right.", "quantities": [{"quantity": "the reaction's energy, in eV", "methods_and_checks": ["Plane-wave PAW DFT. rev-vdW-DF2 made the structures and vibrations, from starts that learned potentials proposed, and r²SCAN+rVV10, optB88-vdW and RPBE are single points on those structures. optB88-vdW is close kin to rev-vdW-DF2, so their agreement shows little, and RPBE has no dispersion, so it binds large fragments too weakly. A star marks what is adsorbed. Each fragment is alone in its cell on a clean face, where a film that grows is crowded and rough. Energies are electronic, with no zero-point energy unless they say so. Against 9 binding energies of H, O and small molecules on Ru, Rh and Ir, derived from measurements, the mean absolute error was 0.33 eV (29% of the mean size) in rev-vdW-DF2, 0.49 (43%) in r²SCAN+rVV10, 0.33 (29%) in optB88-vdW and 0.29 (25%) in RPBE. In rev-vdW-DF2, all of them were too strong. RPBE's error is mostly that of NH₃ and two alkanes, which it binds too weakly or not at all. In rev-vdW-DF2, 7 differences between them of over 0.2 eV (0.61 on average) were 25% off, and 100% had the right sign. So rev-vdW-DF2 missed our pass mark (0.2 eV and 25%, with differences under 50% off and 85% right in sign). Trends between faces are barely tested. No measured case had a halogen, a precursor or a large ligand, or was on Mo or a compound. In all 26 whole reactions that were checked against tabulated enthalpies (of metal halides, carbonyls and RuO₄), all four methods put the way from the gaseous precursor to the film too far uphill, by a mean 1.6 to 1.9 eV a molecule (47% to 57% of the mean size). Their spread doesn't show this error, and how it's shared among the steps is unknown."], "members": [{"member": "W(110)", "rev-vdW-DF2": -0.12, "r²SCAN+rVV10": -0.09, "optB88-vdW": -0.15, "RPBE": -0.16}, {"member": "tetragonal WSi₂(112)", "rev-vdW-DF2": -0.84, "r²SCAN+rVV10": -0.99, "optB88-vdW": -0.75, "RPBE": -0.92}], "agreement": {"margin": 0.05, "all methods but RPBE": {"on_each_member's_sign": {"agree": 2, "disagree": 0}, "on_each_pair's_order": {"agree": 1, "disagree": 0}}, "all methods": {"on_each_member's_sign": {"agree": 2, "disagree": 0}, "on_each_pair's_order": {"agree": 1, "disagree": 0}}, "r²SCAN+rVV10 against rev-vdW-DF2": {"on_each_member's_sign": {"agree": 2, "disagree": 0}, "on_each_pair's_order": {"agree": 1, "disagree": 0}, "mean_difference": -0.06, "mean_absolute_difference_as_percent_of_the_mean_size": 18.8, "mean_absolute_difference_in_changes_between_members_as_percent_of_their_mean_size": 25.0}, "optB88-vdW against rev-vdW-DF2": {"on_each_member's_sign": {"agree": 2, "disagree": 0}, "on_each_pair's_order": {"agree": 1, "disagree": 0}, "mean_difference": 0.03, "mean_absolute_difference_as_percent_of_the_mean_size": 12.5, "mean_absolute_difference_in_changes_between_members_as_percent_of_their_mean_size": 16.7}, "RPBE against rev-vdW-DF2": {"on_each_member's_sign": {"agree": 2, "disagree": 0}, "on_each_pair's_order": {"agree": 1, "disagree": 0}, "mean_difference": -0.06, "mean_absolute_difference_as_percent_of_the_mean_size": 12.5, "mean_absolute_difference_in_changes_between_members_as_percent_of_their_mean_size": 5.6}}}, {"quantity": "the barrier, as the rise from the reactants to the highest of them, the top and the products, in eV", "methods_and_checks": ["Plane-wave PAW DFT. rev-vdW-DF2 made the structures and vibrations, from starts that learned potentials proposed, and r²SCAN+rVV10, optB88-vdW and RPBE are single points on those structures. optB88-vdW is close kin to rev-vdW-DF2, so their agreement shows little, and RPBE has no dispersion, so it binds large fragments too weakly. A star marks what is adsorbed. Each fragment is alone in its cell on a clean face, where a film that grows is crowded and rough. Energies are electronic, with no zero-point energy unless they say so. Against 15 barriers of small molecules on Ru, Rh, Ir and NiAl, derived from measurements (three are those of functionals that match molecular beams, one of them RPBE), the mean absolute error was 0.41 eV (46% of the mean size) in rev-vdW-DF2, 0.50 (55%) in r²SCAN+rVV10, 0.35 (39%) in optB88-vdW and 0.16 (18%) in RPBE. On average rev-vdW-DF2 put the 7 from the gas 0.56 eV (77%) too low, the 5 splittings on the surface 0.29 eV (31%) too low and the 3 recombinations 0.28 eV (22%) too high. In rev-vdW-DF2, 29 differences between them of over 0.2 eV (0.87 on average) were 58% off, and 86% had the right sign. So rev-vdW-DF2 missed our pass mark (0.2 eV and 25%, with differences under 50% off and 85% right in sign). RPBE met it. Trends between faces are barely tested. No measured case had a halogen, a precursor or a large ligand, or was on Mo or a silicide. In all 26 whole reactions that were checked against tabulated enthalpies (of metal halides, carbonyls and RuO₄), all four methods put the way from the gaseous precursor to the film too far uphill, by a mean 1.6 to 1.9 eV a molecule (47% to 57% of the mean size). Their spread doesn't show this error, and how it's shared among the steps is unknown."], "members": [{"member": "W(110)", "r²SCAN+rVV10": 0.87, "optB88-vdW": 0.75, "RPBE": 0.73}, {"member": "tetragonal WSi₂(112)", "rev-vdW-DF2": 0.38, "r²SCAN+rVV10": 0.43, "optB88-vdW": 0.38, "RPBE": 0.46}]}]}